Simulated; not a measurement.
{"formula": "SrBiCr2O6", "space_group": "P1", "property": "band gap", "method": {"name": "HSE06, without phonons or spin–orbit coupling, but for the values that name the coupling", "program": "dft", "known_error": "In our tests on 44 magnetic insulators of 3d metals, HSE06 missed the measured gap, mostly an edge of absorption, by 0.7 eV on average, and was usually too wide."}, "notes": ["Whether the gap is direct is judged in the zone of the magnetic cell, which is twice as large as the crystal's primitive cell and folds its bands.", "HSE06 can hold up moments and open a false gap in a compound that is really a metal, as many with one d electron or a mixed valence are.", "That is with the moments along c, and is only an estimate, since a magnet's band edges may be other states in the two methods.", "The remaining notes are on the crystal's structure and ground state.", "r²SCAN+U can choose the wrong magnetic order, or give one to a crystal that really has none.", "With a U, an order of the d orbitals can distort a crystal far more than it really does."], "caution": "The crystal's structure or ground state is in some doubt; see the notes after the results.", "values": {"band_gap_eV": 1.68, "gap_type": "indirect", "least_direct_gap_eV": 1.8, "band_gap_with_spin_orbit_eV": 1.66, "sizes_of_the_largest_moments_within_atomic_spheres_μB": {"Cr": 2.38}}, "structure": {"cell": {"a": 5.424, "b": 5.447, "c": 5.48, "alpha": 119.68, "beta": 119.13, "gamma": 90.44}, "sites": [["Sr", "1a", 0, 0, 0], ["Bi", "1a", 0.5302, 0.4714, 0.9632], ["Cr", "1a", 0.2438, 0.7559, 0.5099], ["Cr", "1a", 0.7504, 0.2566, 0.502], ["O", "1a", 0.0343, 0.5126, 0.567], ["O", "1a", 0.4506, 0.0344, 0.4892], ["O", "1a", 0.5037, 0.0704, 0.0135], ["O", "1a", 0.5326, 0.5421, 0.5657], ["O", "1a", 0.933, 0.9634, 0.4599], ["O", "1a", 0.9643, 0.4667, 0.0115]], "relaxed_in": "r²SCAN+U (U = 1 eV on Cr)", "starting_structure": "a calculated one from the Alexandria database"}, "ground_state": {"method": "r²SCAN+U", "program": "dft", "energy_above_hull_meV_per_atom": 40, "band_gap_eV": 0.33, "band_gap_with_spin_orbit_eV": 0.31, "magnetic_order": "antiferromagnetic", "kind_of_order_is_decided_in_this_method": false}, "notes_on_the_results": {"notes": ["The gap with spin–orbit coupling is HSE06's, less the 0.02 eV that the coupling takes from the gap in r²SCAN+U on this structure.", "The coupling changes the ground state's gap by at most a third, and on average narrows its direct gaps by under a third of the least one, so the bands are taken not to be inverted by it.", "The remaining notes are on the crystal's structure and ground state.", "The crystal's relaxation began in space group R3 with 10 atoms in the primitive cell, and didn't keep that symmetry.", "Against the structure on which the magnetic orders were first compared, the lowest one's relaxation strains the crystal by up to 1.5% and shifts atoms by up to 0.13 Å."]}, "run_times": {"this_property": ["HSE06 single point with band energies (20 atoms, 32 k-points, bands at 4 k-points, spin-polarised): 2.6 min on 16 vCPUs (Intel Xeon)."]}}